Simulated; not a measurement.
{"formula": "Y2HfO5", "space_group": "Pnma", "property": "orbital make-up of the electronic states", "method": {"name": "r²SCAN, with Löwdin's projections of the states", "program": "our DFT code", "known_error": "In our tests on 61 crystals, our DFT code and VASP agreed within 0.05 eV on a centre and 1 point on a share nine times in ten, but another choice of orbitals often changes a share by 10 to 60% of itself, and typically moves a centre by 0.1 eV, or by 0.3 for an early metal's d and 0.7 for a metal's p."}, "notes": ["Our DFT code projects the states on free atoms' orbitals, made orthogonal by Löwdin's method, and our own script averages over energy, so counts and shares are approximate.", "A shell's centre is the mean energy of the middle 80% of its filled states, over all its element's atoms, and its marks are the means around their 10% and 90% points. Its count includes its share of the bonds, so a formally empty shell has one too.", "What a shell has below the lowest energy that is counted, as in the 2s bands of N, O and F, is left out, so its count can be short.", "Energies are from the valence-band top, and states are counted down to −12 eV. A shell may have gaps between its marks, so its centre is a mean and needn't be a level. Weight in a distant band can pull a mark far out, and the centre too.", "The shares of the highest filled and the lowest empty state are means over any states that are degenerate with them. Those within 0.3 eV can differ, since a flatter band nearby can outweigh that state.", "The rest of the states lies in shells that aren't named, such as most elements' outer s, or in no orbital, as between the atoms. At the lowest empty state it is so large that the named shells are a poor description. Most metals' empty p shells aren't projected on, so their neighbours' counts and shares take in part of that weight.", "The d shell of Y is wide enough to take in part of the neighbours' states, so its weight in the filled states can be too high.", "These states are calculated without spin–orbit coupling, which would split Hf 5d.", "The remaining notes are on the crystal's structure and ground state.", "The gap in r²SCAN is typically 20 to 30% too narrow, by our tests."], "caution": "The crystal's structure or ground state is in some doubt; see the notes after the results.", "structure": {"cell": {"a": 7.484, "b": 3.73, "c": 15.696}, "sites": [["Y", "4c", 0.0967, 0.25, 0.0887], ["Y", "4c", 0.1374, 0.25, 0.7406], ["Hf", "4c", 0.1266, 0.25, 0.4285], ["O", "4c", 0.3033, 0.25, 0.3309], ["O", "4c", 0.3591, 0.25, 0.5041], ["O", "4c", 0.4077, 0.25, 0.1545], ["O", "4c", 0.3986, 0.25, 0.6795], ["O", "4c", 0.4051, 0.25, 0.9688]], "relaxed_in": "r²SCAN", "starting_structure": "a calculated one from the Materials Project"}, "values": {"filled_shells": {"Y 4d": {"electrons_per_atom": 1.1, "centre_eV": -2.2, "lower_mark_eV": -3.2, "upper_mark_eV": -0.9}, "Hf 5d": {"electrons_per_atom": 1.7, "centre_eV": -2.99, "lower_mark_eV": -4.2, "upper_mark_eV": -1.4}, "O 2p": {"electrons_per_atom": 4.9, "centre_eV": -1.74, "lower_mark_eV": -3.4, "upper_mark_eV": -0.4}}, "shares_within_0.3_eV_of_the_valence_band_top_percent": {"O 2p": 95, "Y 4d": 2, "the rest": 3}, "shares_within_0.3_eV_of_the_conduction_band_bottom_percent": {"Y 4d": 49, "O 2p": 13, "Hf 5d": 7, "the rest": 31}, "shares_of_the_highest_filled_state_percent": {"O 2p": 96, "Y 4d": 1, "the rest": 3}, "shares_of_the_lowest_empty_state_percent": {"Y 4d": 38, "O 2p": 8, "Hf 5d": 2, "the rest": 52}}, "ground_state": {"method": "r²SCAN", "program": "our DFT code", "energy_above_hull_meV_per_atom": 33, "magnetic_order": "none"}, "notes_on_the_results": {"notes": ["The remaining notes are on the crystal's structure and ground state.", "Learned potentials relaxed some other structures of this formula and put them higher, and DFT didn't calculate them, so one may still be lower."]}, "run_times": {"this_property": ["Our DFT code, r²SCAN single point with density of states (32 atoms, 84 k-points, 480-point k-mesh for the density of states): 88 s on 16 vCPUs (AMD EPYC)."]}}